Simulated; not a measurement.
{"formula": "Ni3AlSi2", "space_group": "P-3m1", "property": "electric field gradients and quadrupole couplings", "method": {"name": "r²SCAN", "program": "our DFT code", "known_error": "In our tests on 74 crystals, 83 quadrupole couplings of various elements lay typically 10% from the measured ones, and within 25% four times in five, though small ones can be far off."}, "notes": ["The gradients are for atoms at rest. Vzz is the tensor's principal value of largest size. A coupling is the size of eQVzz/h, for the isotope's tabulated quadrupole moment Q (Stone, IAEA, INDC(NDS)-0833, 2021). A site's number counts its element's sites in the structure's order."], "caution": "Some of these results are doubtful; see the notes after them.", "structure": {"cell": {"a": 3.964, "c": 4.887}, "sites": [["Ni", "1a", 0, 0, 0], ["Ni", "2d", "1/3", "2/3", 0.3023], ["Al", "1b", 0, 0, 0.5], ["Si", "2d", "1/3", "2/3", 0.8156]], "relaxed_in": "r²SCAN", "starting_structure": "a calculated one from the Alexandria database"}, "values": {"sites": {"Ni1": {"Vzz_1e21_V_per_m2": 0.08, "asymmetry": 0.0, "isotope": "61Ni", "quadrupole_coupling_size_MHz": 0.301, "highest_NQR_line_MHz": 0.151}, "Ni2": {"Vzz_1e21_V_per_m2": 1.03, "asymmetry": 0.0, "isotope": "61Ni", "quadrupole_coupling_size_MHz": 4.04, "highest_NQR_line_MHz": 2.02}, "Al": {"Vzz_1e21_V_per_m2": -0.64, "asymmetry": 0.0, "Vzz_axis": "along c (towards a neighbouring Ni)", "isotope": "27Al", "quadrupole_coupling_size_MHz": 2.25, "highest_NQR_line_MHz": 0.676}, "Si": {"Vzz_1e21_V_per_m2": 0.85, "asymmetry": 0.0}}}, "ground_state": {"method": "r²SCAN", "program": "our DFT code", "energy_above_hull_meV_per_atom": 88, "magnetic_order": "none"}, "notes_on_the_results": {"notes": ["By Löwdin's projections, Al's p orbital along the axis of Vzz holds 0.85 electrons, and the two across it 0.81 each on average. These counts move charge from anions to cations, so they compare only between sites with like neighbours, and to about 0.03 electron. In our tests an imbalance of under 0.2 electron followed the gradient poorly.", "The gradient at Ni1 and Ni2 is less sure than the known error says. In our repeats of gradients over 0.3 × 10²¹ V/m² that passed our other checks, our DFT code's and VASP's sizes differed by over a quarter at 17 of 48 sites of Ni and 12 of 44 of Ir, against 4% of all others.", "At Ni1, Ni2 and Si, a coarser mesh of k-points may change the gradient by up to a quarter, or by 0.04 × 10²¹ V/m² where it is small."]}, "run_times": {"this_property": ["Our DFT code, r²SCAN single point with electric field gradients (6 atoms, 6,174 k-points): 16 s on 16 vCPUs (AMD EPYC).", "Our DFT code, r²SCAN single point with electric field gradients (6 atoms, 3,328 k-points): 24 s on 4 vCPUs (AMD EPYC).", "Our DFT code, r²SCAN single point (6 atoms, 1,470 k-points): 23 s on 4 vCPUs (Intel Xeon).", "Together these used 7.4 vCPU-minutes."]}}